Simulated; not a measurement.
{"formula": "Ba6MgPd", "space_group": "Amm2", "property": "plasma frequency and Fermi velocity", "method": {"name": "r²SCAN", "program": "The DFT code and BoltzTraP2 26.3.1", "known_error": "In our tests on 28 metals, its plasma frequencies missed the measured ones by 13% in the median and were mostly too high, most of all in the magnets Fe and FeSn, at 1.7 and 2.6 times the measured."}, "notes": ["BoltzTraP2 interpolated the bands from 612 irreducible k-points. The sums over the Fermi surface are at 300 K, without spin–orbit coupling. The plasma frequency is Drude's, unscreened. All electrons are taken to have one mean free path λ, which isn't calculated. Correlations that make electrons heavier are left out.", "These are the figures of the magnetic order that is given, and can change much with that order.", "The remaining notes are on the crystal's structure and ground state.", "r²SCAN can give a metal moments that are too large, or that the real one lacks, and can choose the wrong order."], "caution": "The crystal's structure or ground state is in some doubt; see the notes after the results.", "structure": {"cell": {"a": 4.637, "b": 12.385, "c": 14.62}, "sites": [["Ba", "2a", 0, 0, 0], ["Ba", "2b", 0.5, 0, 0.247], ["Ba", "4d", 0, 0.1621, 0.6972], ["Ba", "4e", 0.5, 0.2222, 0.4586], ["Mg", "2a", 0, 0, 0.4757], ["Pd", "2b", 0.5, 0, 0.5693]], "relaxed_in": "r²SCAN", "starting_structure": "a calculated one from the Alexandria database"}, "values": {"plasma_frequency_eV": 1.17, "rms_fermi_velocity_1e5_m_per_s": 2.29, "resistivity_times_mean_free_path_1e-16_ohm_m2": 86.1, "lowest_plasma_frequency_eV": 0.99, "highest_plasma_frequency_eV": 1.38, "resistivity_times_mean_free_path_along_best_axis_1e-16_ohm_m2": 64.8, "resistivity_times_mean_free_path_along_worst_axis_1e-16_ohm_m2": 115, "spin_polarisation_of_current_percent": -27}, "ground_state": {"method": "r²SCAN", "program": "dft", "energy_above_hull_meV_per_atom": 51, "magnetic_order": "ferromagnetic"}, "notes_on_the_results": {"notes": ["The plasma frequency is 1.38 eV along b, 1.12 along a and 0.99 along c, with a root mean square of 1.17.", "The resistivity times λ is 64.8 × 10⁻¹⁶ Ω m² along b, 93.2 along a and 115 along c, with a harmonic mean of 86.1.", "The mean plasma frequency is 0.71 eV for the majority spin and 0.93 eV for the minority spin, which add in squares. In these sums the two spins have 0.21 and 0.32 states per eV and atom, with root-mean-square velocities of 2.22 and 2.34 × 10⁵ m/s. With one relaxation time, the current's spin polarisation is 27%, in favour of the minority spin.", "The remaining notes are on the crystal's structure and ground state.", "The crystal's relaxation moved far from the starting structure."]}, "run_times": {"this_property": ["r²SCAN single point with band energies, 7 runs (8 atoms, 216 k-points, spin-polarised): from 46 s (bands at 96 k-points) to 2.0 min (bands at 320 k-points) on 16 vCPUs (AMD EPYC), summing to 10 min.", "BoltzTraP2, band interpolation and Boltzmann transport, 4 runs (8 atoms): from 3 s (14 bands, 42 irreducible k-points) to 7 s (15 bands, 612 irreducible k-points) on 4 vCPUs (AMD EPYC), summing to 17 s.", "Together these used 2.7 vCPU-hours."]}}